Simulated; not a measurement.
{"series": "surface segregation, as the face changes (dopant: Ge; crystal: diamond; cover: H)", "what_changes": "the face", "about": "These values are gathered from the members' own records, and the series may have further members that aren't given here. A pair of members is compared in the methods that have both. The methods disagree on it if two put it in opposite orders, each by more than any stated margin, and it's otherwise too close to tell if one is within that margin. Signs are counted likewise. A percentage is null where the mean size is within the margin. Agreement between methods doesn't show that they're right.", "quantities": [{"quantity": "the segregation energy from a deep layer to the lowest site in the outermost layer of the atoms that it replaces, with any cover left in place, in eV", "methods_and_checks": ["Plane-wave PAW DFT on slabs in the DFT code, with no zero-point terms. The structures were relaxed with r²SCAN+rVV10, and any other method is a single point on those. This sort of step missed our check against measurements. Against 6 measured segregation enthalpies on Si(001) and Ge(001), r²SCAN+rVV10 was off by 0.29 eV on average (53% of their mean size), and too low in 4. On the same structures the error was 0.30 eV (53%) in HSE06-D3(BJ), 0.26 eV (47%) in rev-vdW-DF2, 0.28 eV (51%) in RPBE. Of 9 differences over 0.3 eV between those cases, r²SCAN+rVV10 had the right sign in 8, and was off by 0.39 eV (72%) on average. The references are all one laboratory's, from growth that may not have reached equilibrium, and no compound was checked. RPBE has no dispersion term, so can put a state that dispersion binds, as it does a large adsorbed molecule, far too high. The methods' agreement is therefore also counted without it. "], "members": [{"member": "(001)-2×1", "r²SCAN+rVV10": -4.64, "HSE06-D3(BJ)": -4.43, "rev-vdW-DF2": -4.66, "RPBE": -4.62, "ωB97M-V": -4.64}, {"member": "(110)", "r²SCAN+rVV10": -3.2, "HSE06-D3(BJ)": -3.06, "rev-vdW-DF2": -3.21, "RPBE": -3.23, "ωB97M-V": -3.19}], "agreement": {"margin": 0.03, "all methods but RPBE": {"on_each_member's_sign": {"agree": 2, "disagree": 0}, "on_each_pair's_order": {"agree": 1, "disagree": 0}}, "all methods": {"on_each_member's_sign": {"agree": 2, "disagree": 0}, "on_each_pair's_order": {"agree": 1, "disagree": 0}}, "HSE06-D3(BJ) against r²SCAN+rVV10": {"on_each_member's_sign": {"agree": 2, "disagree": 0}, "on_each_pair's_order": {"agree": 1, "disagree": 0}, "mean_difference": 0.175, "mean_absolute_difference_as_percent_of_the_mean_size": 4.5, "mean_absolute_difference_in_changes_between_members_as_percent_of_their_mean_size": 4.9}, "rev-vdW-DF2 against r²SCAN+rVV10": {"on_each_member's_sign": {"agree": 2, "disagree": 0}, "on_each_pair's_order": {"agree": 1, "disagree": 0}, "mean_difference": -0.015, "mean_absolute_difference_as_percent_of_the_mean_size": 0.4, "mean_absolute_difference_in_changes_between_members_as_percent_of_their_mean_size": 0.7}, "ωB97M-V against r²SCAN+rVV10": {"on_each_member's_sign": {"agree": 2, "disagree": 0}, "on_each_pair's_order": {"agree": 1, "disagree": 0}, "mean_difference": 0.005, "mean_absolute_difference_as_percent_of_the_mean_size": 0.1, "mean_absolute_difference_in_changes_between_members_as_percent_of_their_mean_size": 0.7}, "RPBE against r²SCAN+rVV10": {"on_each_member's_sign": {"agree": 2, "disagree": 0}, "on_each_pair's_order": {"agree": 1, "disagree": 0}, "mean_difference": -0.005, "mean_absolute_difference_as_percent_of_the_mean_size": 0.6, "mean_absolute_difference_in_changes_between_members_as_percent_of_their_mean_size": 3.5}}}, {"quantity": "the segregation energy from a deep layer to the lowest site in the second outermost layer of the atoms that it replaces, with any cover left in place, in eV", "methods_and_checks": ["Plane-wave PAW DFT on slabs in the DFT code, with no zero-point terms. The structures were relaxed with r²SCAN+rVV10, and any other method is a single point on those. This sort of step missed our check against measurements. Against 6 measured segregation enthalpies on Si(001) and Ge(001), r²SCAN+rVV10 was off by 0.29 eV on average (53% of their mean size), and too low in 4. On the same structures the error was 0.30 eV (53%) in HSE06-D3(BJ), 0.26 eV (47%) in rev-vdW-DF2, 0.28 eV (51%) in RPBE. Of 9 differences over 0.3 eV between those cases, r²SCAN+rVV10 had the right sign in 8, and was off by 0.39 eV (72%) on average. The references are all one laboratory's, from growth that may not have reached equilibrium, and no compound was checked. RPBE has no dispersion term, so can put a state that dispersion binds, as it does a large adsorbed molecule, far too high. The methods' agreement is therefore also counted without it. "], "members": [{"member": "(001)-2×1", "r²SCAN+rVV10": -2.92, "HSE06-D3(BJ)": -2.79, "rev-vdW-DF2": -2.87, "RPBE": -2.81, "ωB97M-V": -2.91}, {"member": "(110)", "r²SCAN+rVV10": -1.19, "HSE06-D3(BJ)": -1.16, "rev-vdW-DF2": -1.16, "RPBE": -1.18, "ωB97M-V": -1.2}], "agreement": {"margin": 0.03, "all methods but RPBE": {"on_each_member's_sign": {"agree": 2, "disagree": 0}, "on_each_pair's_order": {"agree": 1, "disagree": 0}}, "all methods": {"on_each_member's_sign": {"agree": 2, "disagree": 0}, "on_each_pair's_order": {"agree": 1, "disagree": 0}}, "HSE06-D3(BJ) against r²SCAN+rVV10": {"on_each_member's_sign": {"agree": 2, "disagree": 0}, "on_each_pair's_order": {"agree": 1, "disagree": 0}, "mean_difference": 0.08, "mean_absolute_difference_as_percent_of_the_mean_size": 3.9, "mean_absolute_difference_in_changes_between_members_as_percent_of_their_mean_size": 5.8}, "rev-vdW-DF2 against r²SCAN+rVV10": {"on_each_member's_sign": {"agree": 2, "disagree": 0}, "on_each_pair's_order": {"agree": 1, "disagree": 0}, "mean_difference": 0.04, "mean_absolute_difference_as_percent_of_the_mean_size": 1.9, "mean_absolute_difference_in_changes_between_members_as_percent_of_their_mean_size": 1.2}, "ωB97M-V against r²SCAN+rVV10": {"on_each_member's_sign": {"agree": 2, "disagree": 0}, "on_each_pair's_order": {"agree": 1, "disagree": 0}, "mean_difference": 0.0, "mean_absolute_difference_as_percent_of_the_mean_size": 0.5, "mean_absolute_difference_in_changes_between_members_as_percent_of_their_mean_size": 1.2}, "RPBE against r²SCAN+rVV10": {"on_each_member's_sign": {"agree": 2, "disagree": 0}, "on_each_pair's_order": {"agree": 1, "disagree": 0}, "mean_difference": 0.06, "mean_absolute_difference_as_percent_of_the_mean_size": 2.9, "mean_absolute_difference_in_changes_between_members_as_percent_of_their_mean_size": 5.8}}}]}